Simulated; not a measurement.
{"series": "Permittivity and gap: rutile TiO₂ with 2 In for Ti in 16 formula units, made neutral, in the lowest arrangement found, stress-free", "what_changes": "what makes it neutral", "about": "These values are gathered from the members' own records, and the series may have further members that aren't given here. A pair of members is compared in the methods that have both. The methods disagree on it if two put it in opposite orders, each by more than any stated margin, and it's otherwise too close to tell if one is within that margin. Signs are counted likewise. A percentage is null where the mean size is within the margin. Agreement between methods doesn't show that they're right.", "quantities": [{"quantity": "1000 over the mean static permittivity", "methods_and_checks": ["DFT in VASP at 0 K, in small ordered cells, from structures that the learned potential PET-MAD proposed. Each functional has its own relaxations. A ferroelectric cell's permittivity is that of one frozen domain. So a dopant or strain that makes it more polar can lower it here, and yet raise it at room temperature, by bringing the Curie point nearer. No such permittivity has a check against measurements. Of the checks against measurements that bear on such cells, r²SCAN+rVV10 passed 1 and missed 3, as the members' records say. It missed the check of changes with doping and alloying. A doped cell is one arrangement in one shape of cell, either of which can decide the sign of a change. Undoped rutile TiO₂ is much too soft here. Its permittivity in r²SCAN+rVV10 is about 270 along a and 440 along c, against a measured 90 and 167 at room temperature, and 115 and 251 at 4 K (Samara and Peercy). So it probably turns polar too readily with strain or dopants. In PBEsol even the stress-free crystal distorts, by its vibration at (½, ½, ¼), which the real one doesn't."], "members": [{"member": "1 Mo for Ti", "note": "As the cell repeats, its added In and Mo atoms form endless rows of sites under 4.7 Å apart. By formal charges, its ions' shifts give a polarisation in µC/cm² of 11.5 in r²SCAN+rVV10, 12.7 in PBEsol and 9.5 in the LDA. Its own record lists a doubt.", "r²SCAN+rVV10": 8.5, "PBEsol": 7.6, "LDA": 8.0}, {"member": "1 O vacancy", "note": "As the cell repeats, its added In atoms form endless rows of sites under 4.7 Å apart. By formal charges, its ions' shifts give a polarisation in µC/cm² of 9.4 in r²SCAN+rVV10, 11 in PBEsol and 8.2 in the LDA. Its own record lists a doubt.", "r²SCAN+rVV10": 11.3, "PBEsol": 10.7, "LDA": 11.0}, {"member": "1 W for Ti", "note": "As the cell repeats, its added In and W atoms form endless rows of sites under 4.7 Å apart. By formal charges, its ions' shifts give a polarisation in µC/cm² of 8.9 in r²SCAN+rVV10, 10.1 in PBEsol and 7.4 in the LDA. Its own record lists a doubt.", "r²SCAN+rVV10": 7.5, "PBEsol": 6.6, "LDA": 7.7}], "agreement": {"margin": 0.4, "all methods": {"on_each_member's_sign": {"agree": 3, "disagree": 0}, "on_each_pair's_order": {"agree": 2, "disagree": 0, "too_close_to_tell": 1}}, "PBEsol against r²SCAN+rVV10": {"on_each_member's_sign": {"agree": 3, "disagree": 0}, "on_each_pair's_order": {"agree": 3, "disagree": 0}, "mean_difference": -0.8, "mean_absolute_difference_as_percent_of_the_mean_size": 8.8, "mean_absolute_difference_in_changes_between_members_as_percent_of_their_mean_size": 7.9}, "LDA against r²SCAN+rVV10": {"on_each_member's_sign": {"agree": 3, "disagree": 0}, "on_each_pair's_order": {"agree": 2, "disagree": 0, "too_close_to_tell": 1}, "mean_difference": -0.2, "mean_absolute_difference_as_percent_of_the_mean_size": 3.7, "mean_absolute_difference_in_changes_between_members_as_percent_of_their_mean_size": 18.4}}}, {"quantity": "the permittivity between fields of ±1 MV/cm along the most polarisable axis", "methods_and_checks": ["DFT in VASP at 0 K, in small ordered cells, from structures that the learned potential PET-MAD proposed. Each functional has its own relaxations. Of the checks against measurements that bear on such cells, r²SCAN+rVV10 passed none and missed 1, as the members' records say. A doped cell is one arrangement in one shape of cell, either of which can decide the sign of a change."], "members": [{"member": "1 Mo for Ti", "note": "As the cell repeats, its added In and Mo atoms form endless rows of sites under 4.7 Å apart. Its own record lists a doubt.", "r²SCAN+rVV10": 170.0, "PBEsol": 195.0, "LDA": 189.0}, {"member": "1 O vacancy", "note": "As the cell repeats, its added In atoms form endless rows of sites under 4.7 Å apart. Its own record lists a doubt.", "r²SCAN+rVV10": 142.0, "PBEsol": 154.0, "LDA": 154.0}, {"member": "1 W for Ti", "note": "As the cell repeats, its added In and W atoms form endless rows of sites under 4.7 Å apart. Its own record lists a doubt.", "r²SCAN+rVV10": 195.0, "PBEsol": 223.0, "LDA": 195.0}], "agreement": {"margin": 5.8, "all methods": {"on_each_member's_sign": {"agree": 3, "disagree": 0}, "on_each_pair's_order": {"agree": 3, "disagree": 0}}, "PBEsol against r²SCAN+rVV10": {"on_each_member's_sign": {"agree": 3, "disagree": 0}, "on_each_pair's_order": {"agree": 3, "disagree": 0}, "mean_difference": 21.7, "mean_absolute_difference_as_percent_of_the_mean_size": 12.8, "mean_absolute_difference_in_changes_between_members_as_percent_of_their_mean_size": 30.2}, "LDA against r²SCAN+rVV10": {"on_each_member's_sign": {"agree": 3, "disagree": 0}, "on_each_pair's_order": {"agree": 3, "disagree": 0}, "mean_difference": 10.3, "mean_absolute_difference_as_percent_of_the_mean_size": 6.1, "mean_absolute_difference_in_changes_between_members_as_percent_of_their_mean_size": 35.8}}}, {"quantity": "the gap, in eV", "methods_and_checks": ["DFT in VASP at 0 K, in small ordered cells, from structures that the learned potential PET-MAD proposed. Each functional has its own relaxations, but for the hybrids and any G₀W₀, which are on the r²SCAN+rVV10 structures. Of the checks against measurements that bear on such cells, HSE06 passed 1 and missed none, as the members' records say. A doped cell is one arrangement in one shape of cell, either of which can decide the sign of a change."], "members": [{"member": "1 Mo for Ti", "note": "As the cell repeats, its added In and Mo atoms form endless rows of sites under 4.7 Å apart. Its own record lists a doubt.", "r²SCAN+rVV10": 2.07, "PBEsol": 1.79, "LDA": 1.64, "HSE06": 3.11, "dielectric-dependent hybrid": 2.95}, {"member": "1 O vacancy", "note": "As the cell repeats, its added In atoms form endless rows of sites under 4.7 Å apart. Its own record lists a doubt.", "r²SCAN+rVV10": 2.47, "PBEsol": 2.11, "LDA": 2.07, "HSE06": 3.69, "dielectric-dependent hybrid": 3.48}, {"member": "1 W for Ti", "note": "As the cell repeats, its added In and W atoms form endless rows of sites under 4.7 Å apart. Its own record lists a doubt.", "r²SCAN+rVV10": 2.24, "PBEsol": 1.9, "LDA": 1.81, "HSE06": 3.38, "dielectric-dependent hybrid": 3.15}], "agreement": {"margin": 0.02, "all methods": {"on_each_member's_sign": {"agree": 3, "disagree": 0}, "on_each_pair's_order": {"agree": 3, "disagree": 0}}, "PBEsol against r²SCAN+rVV10": {"on_each_member's_sign": {"agree": 3, "disagree": 0}, "on_each_pair's_order": {"agree": 3, "disagree": 0}, "mean_difference": -0.327, "mean_absolute_difference_as_percent_of_the_mean_size": 14.5, "mean_absolute_difference_in_changes_between_members_as_percent_of_their_mean_size": 20.0}, "LDA against r²SCAN+rVV10": {"on_each_member's_sign": {"agree": 3, "disagree": 0}, "on_each_pair's_order": {"agree": 3, "disagree": 0}, "mean_difference": -0.42, "mean_absolute_difference_as_percent_of_the_mean_size": 18.6, "mean_absolute_difference_in_changes_between_members_as_percent_of_their_mean_size": 7.5}, "HSE06 against r²SCAN+rVV10": {"on_each_member's_sign": {"agree": 3, "disagree": 0}, "on_each_pair's_order": {"agree": 3, "disagree": 0}, "mean_difference": 1.13, "mean_absolute_difference_as_percent_of_the_mean_size": 50.1, "mean_absolute_difference_in_changes_between_members_as_percent_of_their_mean_size": 45.0}, "dielectric-dependent hybrid against r²SCAN+rVV10": {"on_each_member's_sign": {"agree": 3, "disagree": 0}, "on_each_pair's_order": {"agree": 3, "disagree": 0}, "mean_difference": 0.933, "mean_absolute_difference_as_percent_of_the_mean_size": 41.3, "mean_absolute_difference_in_changes_between_members_as_percent_of_their_mean_size": 32.5}}}]}